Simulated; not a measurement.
{"formula": "Na3YU2Se6", "space_group": "C2/m", "property": "refractive index and optical absorption", "method": {"name": "r²SCAN+rVV10 by independent particles, moved to HSE06's gap, without excitons, local fields, phonons or spin–orbit coupling", "program": "dft", "known_error": "In our test on PbTe, whose gap spin–orbit coupling nearly closes, this method falsely made it a solar cell of 28% efficiency."}, "notes": ["Spin–orbit coupling, which is left out, splits a partly filled f shell, and may change the gap and this spectrum markedly.", "The onsets share the error of HSE06's gap. We have no test on such magnets, and in our tests on four magnetic dioxides of actinides HSE06 missed the measured gap by 0.3 eV on average.", "The remaining notes are on the crystal's structure and ground state.", "A partly filled 5f shell has several states in r²SCAN, and a calculation can end in one that is up to 0.1 eV per atom above the lowest, with another gap and another ranking of the magnetic orders.", "The ground state's moments on uranium are the spins alone, without the orbital moments that spin–orbit coupling brings. The real moments on uranium, and their order, may be quite different, or they may vanish.", "r²SCAN puts the filled 5f levels of uranium too high and the empty ones too low, so the real gap may be much wider than r²SCAN's.", "The ground state's band edges weren't searched for again with spin–orbit coupling, so its gap with that may be too wide. The ground state's two gaps alone don't show whether spin–orbit coupling has inverted the bands.", "With spin–orbit coupling a gap in r²SCAN+rVV10 is usually too narrow, unless the bands are inverted, so it needn't be nearer the real one than the gap without.", "r²SCAN+rVV10 can choose the wrong magnetic order, or give one to a crystal that really has none."], "caution": "Some of these results are doubtful; see the notes after them.", "values": {"refractive_index_at_long_wavelengths": 2.73, "electronic_permittivity": 7.47, "refractive_index_at_589_nm": 2.24, "refractive_index_at_589_nm_by_polarisation": {"at 43° from a": 2.14, "at 44° from b": 2.4, "at 28° from c": 2.34}, "birefringence_at_long_wavelengths": 0.677, "birefringence_at_589_nm": 0.259, "abbe_number": null, "onset_of_direct_absorption_at_1_per_μm_eV": 1.12, "onset_above_band_gap_eV": 0.01, "onset_of_direct_absorption_at_10_per_μm_eV": 1.32, "direct_absorption_at_589_nm_per_μm": 20, "efficiency_of_an_ideal_solar_cell_0.5_μm_thick_by_direct_absorption_percent": 32.7}, "structure": {"cell": {"a": 7.256, "b": 12.567, "c": 7.292, "beta": 109.37}, "sites": [["Na", "2a", 0, 0, 0], ["Na", "4g", 0, 0.3328, 0], ["Y", "2d", 0, 0.5, 0.5], ["U", "4h", 0, 0.1667, 0.5], ["Se", "4i", 0.2521, 0, 0.7376], ["Se", "8j", 0.243, 0.3365, 0.7383]], "relaxed_in": "r²SCAN+rVV10", "starting_structure": "a calculated one from the Alexandria database"}, "ground_state": {"method": "r²SCAN+rVV10", "program": "dft", "energy_above_hull_meV_per_atom": 6, "magnetic_order": "antiferromagnetic"}, "notes_on_the_results": {"notes": ["Spin–orbit coupling takes much of r²SCAN+rVV10's gap, so this spectrum, which lacks it, may be far from the real one.", "Every transition is moved up by 0.78 eV, which makes the least direct gap 1.11 eV, as in HSE06. That is also its band gap.", "The transition across r²SCAN+rVV10's least direct gap is weak: its Kane energy 2|p|²/m is 0.25 eV, as a mean over polarisations. That is summed over the 2 transitions within about 0.03 eV of the lowest. The first transition at that point whose mean Kane energy is 1 eV or more lies 2.75 eV higher.", "Some polarisation reaches 1 per μm at 1.11 eV, and at 1.27 eV all of them do, a spread of 0.16 eV. The first polarisation lies at 32° from a and the last nearly perpendicular to the ab plane, 83° apart.", "Up to 8 eV, the mean ε₂, smoothed by 0.1 eV, has peaks of 5.6 at 1.5 eV, 6.1 at 4.5 eV and 9.2 at 7.6 eV.", "Light of 589 nm lies above the direct gap, so the index there is the real part of a complex one, which we haven't tested and which can change fast with the wavelength. The mean index doesn't rise from 656 nm to 486, where it is 2.34 and 2.08, so it has no Abbe number.", "Sunlight (AM1.5G) offers 44.0 mA/cm² above the band gap of 1.11 eV, of which a film 500 nm thick on a mirror, with no reflection at its front, absorbs 43.5. With only the radiative loss of a perfect absorber with that gap, a film's efficiency would be 32.7%. That is as uncertain as the absorption near the edge.", "The shift exceeds the gap that it corrects, so the strength of the absorption near the edge is uncertain. Where that absorption is strong, the index is uncertain too, even at long wavelengths. In a magnet one shift for all transitions is crude, and those within an ion's own shell, which colour many such crystals, are missing. With uranium, spin–orbit coupling could lower the edge by anything from almost nothing to about 1.2 eV, and no value from this spectrum is corrected for that. If p, d or f levels of uranium form a band edge, spin–orbit coupling mixes them, which can brighten a weak or forbidden transition, though not one that parity forbids, and can shrink the spread between polarisations. r²SCAN+rVV10 misplaces the f levels of uranium, so the transitions from or to them are unreliable."]}, "run_times": {"this_property": ["HSE06 single point with band energies, 2 runs (24 atoms, 12 k-points, bands at 8 k-points, spin-polarised): 23 to 67 min each on 32 vCPUs (Intel Xeon).", "PBEsol+U single point, 2 runs (24 atoms, 4 k-points, spin-polarised): 39 s to 11 min each on 4 vCPUs (Intel Xeon).", "PBEsol+U search for the lowest filling of the orbitals (24 atoms, 4 k-points, spin-polarised, light settings): 11 min on 4 vCPUs (Intel Xeon).", "r²SCAN+rVV10 single point with independent-particle optics, with its SCF unconverged, 3 runs (24 atoms, 144 k-points, spin-polarised): from 9.7 min to 49 min (both of those: 1 k-point for the optics, 89 empty bands) on 16 vCPUs, summing to 89 min.", "r²SCAN+rVV10 single point with independent-particle optics, 2 runs (24 atoms, 144 k-points, spin-polarised): 30 min (1 k-point for the optics, 89 empty bands) and 2.1 h (171 empty bands, k·p interpolation between the k-points) on 32 vCPUs (Intel Xeon).", "Together these used 156 vCPU-hours."]}}